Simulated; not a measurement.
{"material": "amorphous Si₇₀C₁₃H₁₂N₅ at 2.350 g/cm³", "nominal_atomic_percent": {"C": 13.0, "H": 12.0, "N": 5.0, "Si": 70.0}, "how_its_cells_were_made": "Learned potentials (NEPs) cooled 6 melts of about 108 atoms (starting temperature 2800 to 3200 K) at 6.1 to 110 K/ps, at the stated density. Of several coolings of each, the amorphous one of lowest energy was annealed by the learned potential PET-MAD. The amorphous ones were 1 from NEP89 and 5 from the NEP fitted to PBEsol. VASP, in r²SCAN+rVV10 without spin, then relaxed each glass's atoms at 0 K. Springs hindered gas molecules from forming while it was hot. The density is an input. So fast a quench leaves far more dangling bonds than a real film has, and the composition may really crystallise or unmix.", "cell": "Number 4 of 6. One cell's values scatter about the glass's.", "atoms_in_the_cell": {"C": 14, "H": 13, "N": 5, "Si": 75}, "structure": {"method": "A learned potential's quench, last relaxed in r²SCAN+rVV10 by our DFT code.", "cubic_cell_side_angstrom": 11.855, "positions_angstrom": {"C": [[9.89, 9.0, 10.6], [0.38, 5.82, 2.52], [11.26, 6.36, 11.29], [0.31, 5.23, 7.02], [11.53, 3.87, 9.37], [11.67, 7.99, 8.33], [9.55, 3.7, 11.09], [9.87, 7.24, 6.0], [6.9, 7.56, 7.14], [11.78, 8.76, 1.48], [1.11, 4.03, 0.14], [1.87, 6.13, 9.6], [2.34, 7.01, 0.51], [9.36, 6.18, 8.92]], "H": [[6.46, 0.02, 9.66], [0.74, 3.16, 5.21], [4.22, 11.56, 9.0], [3.97, 6.68, 2.89], [2.64, 2.34, 6.38], [8.15, 9.29, 5.39], [3.75, 11.84, 3.13], [6.97, 9.81, 3.77], [7.79, 1.68, 10.8], [7.52, 4.99, 7.31], [0.61, 0.99, 1.72], [4.97, 10.26, 5.06], [4.39, 4.77, 7.31]], "N": [[9.0, 9.34, 7.89], [11.47, 11.22, 11.68], [6.38, 5.85, 9.51], [10.97, 11.14, 8.65], [0.87, 8.79, 10.71]], "Si": [[3.3, 1.06, 5.97], [1.19, 4.69, 8.61], [0.68, 0.13, 2.96], [1.96, 2.44, 11.3], [9.48, 11.14, 2.4], [2.53, 8.56, 11.22], [0.82, 4.0, 2.01], [11.35, 4.41, 11.15], [10.41, 5.46, 2.98], [9.25, 5.74, 4.97], [7.21, 10.86, 2.74], [11.68, 3.52, 6.34], [0.98, 6.84, 4.01], [2.26, 11.17, 7.19], [6.38, 2.23, 7.39], [5.4, 1.97, 5.26], [1.36, 9.9, 2.13], [10.74, 6.57, 7.53], [0.73, 0.09, 8.81], [2.74, 10.68, 0.33], [9.67, 4.32, 9.3], [5.07, 0.52, 9.92], [1.68, 6.11, 6.06], [7.72, 10.36, 8.59], [2.3, 8.81, 3.99], [7.83, 3.04, 2.18], [4.54, 4.58, 0.33], [6.98, 1.2, 3.61], [2.4, 5.37, 11.31], [4.54, 3.92, 4.28], [10.47, 9.45, 8.8], [4.04, 5.45, 6.01], [8.49, 8.4, 6.54], [10.32, 3.13, 2.55], [5.44, 7.27, 9.96], [1.29, 8.15, 7.15], [2.69, 0.83, 3.78], [2.85, 2.97, 2.9], [8.02, 0.5, 7.37], [4.92, 2.72, 9.18], [6.22, 4.61, 2.81], [5.77, 7.12, 5.64], [7.92, 4.14, 0.08], [5.95, 8.82, 8.29], [9.45, 3.49, 5.7], [10.32, 8.95, 2.69], [11.74, 2.26, 8.33], [9.86, 11.81, 0.18], [7.24, 6.35, 3.93], [9.29, 1.81, 10.8], [3.97, 6.64, 1.39], [6.49, 10.18, 0.59], [8.77, 1.25, 5.21], [11.42, 9.48, 11.62], [6.1, 4.36, 10.45], [0.44, 7.28, 9.96], [8.24, 3.52, 7.64], [10.5, 0.97, 3.68], [3.63, 9.22, 7.52], [8.44, 10.28, 10.89], [11.08, 8.22, 4.85], [9.95, 0.79, 8.7], [7.56, 6.21, 8.3], [0.49, 6.99, 1.04], [2.56, 2.76, 9.01], [1.09, 0.17, 11.12], [5.8, 7.83, 0.37], [7.85, 6.57, 0.32], [8.85, 7.13, 2.32], [3.87, 2.34, 0.87], [0.92, 9.84, 5.61], [3.24, 7.4, 9.26], [4.74, 0.04, 0.31], [9.6, 7.11, 10.67], [4.31, 8.92, 5.25]]}}, "density": {"method": "It's an input.", "g_per_cm3": 2.35}, "pressure": {"method": "The static pressure at that density, in r²SCAN+rVV10 by our DFT code.", "known_error": "It was within 1.5 GPa of VASP's in 19 films. It depends on the quench, and isn't a prediction of a deposited film's stress.", "gpa": -1.6}, "thermal_conductivity": {"method": "Calculated by the harmonic theory of Allen and Feldman, in r²SCAN+rVV10 without spin, by our plane-wave PAW DFT code. That relaxed the cell's atoms again at its volume, to 0.003 eV/Å, and found its force constants by perturbation theory, at 500 eV and the k-point (¼, ¼, ¼). They were interpolated to 4×4×4 wavevectors. The long-ranged forces of the Born charges are left out in this cell, where the filled and empty levels at that k-point, which may be a defect's, lie within 0.5 eV, and the levels there are smeared by 0.05 eV. A mode's diffusivity sums its couplings to the others by the heat flux, and we gave that sum's delta function a Gaussian's standard deviation of 1.3 meV, which is four spacings of the lower half of the modes. The modes have Bose–Einstein statistics, and the structure is frozen at every temperature. Anharmonicity, the long free paths of sound waves, any electrons' heat and a film's interfaces are left out.", "known_error": "It failed its check, and can read far too low. For 17 films of silicon nitride, silicon and carbon at room temperature, it gave a median 0.7 of the measured value, and 0.4 to 1.0 for eight in ten. It told them apart no better than one constant does. Hydrogenated silicon came out at a third of the measured value, and a bulk diamond-like carbon at under a tenth. Three carbon films read 0.8 to 1.5 at room temperature, and 0.4 to 0.9 at 100 K.", "cautions": ["Some of these results are doubtful; see the notes after them."], "at_300_k_w_per_m_k": 0.688, "along_x_y_and_z_at_300_k_w_per_m_k": [0.709, 0.745, 0.609], "by_temperature_w_per_m_k": {"100 K": 0.369, "150 K": 0.511, "200 K": 0.599, "250 K": 0.653, "300 K": 0.688, "400 K": 0.728, "500 K": 0.749, "600 K": 0.761}, "notes_on_the_results": {"cautions": ["In this cell, halving or doubling the Gaussian changes the value at 100 K by 14%."]}}, "run_times": ["r²SCAN+rVV10 relaxation, perturbation theory and Allen–Feldman sums in our DFT code (107 atoms): 667 s on 16 vCPUs (AMD EPYC)."]}